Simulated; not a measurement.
{"formula": "YSc2Ru", "space_group": "P4/mmm", "property": "electric field gradients and quadrupole couplings", "method": {"name": "r²SCAN", "program": "dft", "known_error": "In our tests on 74 crystals, 83 quadrupole couplings of various elements lay typically 10% from the measured ones, and within 25% four times in five, though small ones can be far off."}, "notes": ["The gradients are for atoms at rest. Vzz is the tensor's principal value of largest size. A coupling is the size of eQVzz/h, for the isotope's tabulated quadrupole moment Q (Stone, IAEA, INDC(NDS)-0833, 2021)."], "caution": "Some of these results are doubtful; see the notes after them.", "structure": {"cell": {"a": 3.257, "c": 8.563}, "sites": [["Y", "1a", 0, 0, 0], ["Sc", "2h", 0.5, 0.5, 0.3234], ["Ru", "1b", 0, 0, 0.5]], "relaxed_in": "r²SCAN", "starting_structure": "a calculated one from the Alexandria database"}, "values": {"sites": {"Y": {"Vzz_1e21_V_per_m2": -7.17, "asymmetry": 0.0}, "Sc": {"Vzz_1e21_V_per_m2": -0.43, "asymmetry": 0.0, "Vzz_axis": "along c (towards a neighbouring Sc)", "isotope": "45Sc", "quadrupole_coupling_size_MHz": 2.31, "highest_NQR_line_MHz": 0.496}, "Ru": {"Vzz_1e21_V_per_m2": 6.99, "asymmetry": 0.0, "isotope": "101Ru", "quadrupole_coupling_size_MHz": 77.8, "highest_NQR_line_MHz": 23.3}}}, "ground_state": {"method": "r²SCAN", "program": "dft", "energy_above_hull_meV_per_atom": 63, "magnetic_order": "none"}, "notes_on_the_results": {"notes": ["At Y and Ru, a coarser mesh of k-points may change the gradient by up to a quarter, or by 0.04 × 10²¹ V/m² where it is small."]}, "run_times": {"this_property": ["r²SCAN single point with electric field gradients (4 atoms, 11,250 k-points): 8 s on 16 vCPUs (AMD EPYC).", "r²SCAN single point with electric field gradients (4 atoms, 4,332 k-points): 28 s on 4 vCPUs (Intel Xeon).", "Together these used 4.0 vCPU-minutes."]}}